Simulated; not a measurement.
{"series": "A free film of body-centred tetragonal (P4₂/mnm) ZnO with (100) faces, 6 layers of cations thick, in a 2×1 cell, at its crystal's own lattice, with n × (H2O taken up) on each face of the cell", "what_changes": "the number n", "about": "These values are gathered from the members' own records, and the series may have further members that aren't given here. A pair of members is compared in the methods that have both. The methods disagree on it if two put it in opposite orders, each by more than any stated margin, and it's otherwise too close to tell if one is within that margin. Signs are counted likewise. A percentage is null where the mean size is within the margin. Agreement between methods doesn't show that they're right.", "quantities": [{"quantity": "the mean surface energy of its two faces, against free H2O at 0 K, in J/m²", "methods_and_checks": ["Single points, in VASP unless another code is named, on r²SCAN+rVV10 structures that the learned potential PET-MAD searched, at 0 K with static nuclei. One-shot HSE06 is HSE06's energy and levels on r²SCAN+rVV10's orbitals, without self-consistency. r²SCAN+rVV10's adsorption energies of water, with no vibrations, against 10 heats measured on oxides' powders: 39% off on average (our mark is 25%), and 10 are too large in size; the changes between them are 59% off (mark 50%), and 26 of 33 go the right way. This missed our marks. r²SCAN+rVV10's adsorption energies of water and ammonia, with no vibrations, against 6 from thermal desorption off single faces of TiO2 and MgO: 24% off on average (our mark is 25%), and 5 are too large in size; the changes between them are 40% off (mark 50%), and 6 of 6 go the right way. This met our marks. r²SCAN+rVV10's surface energies with water, against 7 measured on powders: 62% off on average (our mark is 25%), and 0 are too large in size; the changes between them are 92% off (mark 50%), and 13 of 17 go the right way. This missed our marks. A search with twice the effort, from another seed, found a lower form, by over 0.02 J/m², in 3 of 34 films with an ending or moved ions that keep their phase. The largest gain was 0.09 J/m², or 8% of their mean surface energy. The records give the forms so found, but a film with no such start may have missed as much."], "members": [{"member": "n = 2", "note": "It lies on another cut of the crystal than the one that breaks the fewest bonds, on which it ended higher or left its phase. Its cut leaves part of a rumpled layer on each face, so each of its layers here joins parts of two. Like films may lie on either cut, and a difference between them can be mainly due to that. The bare film that its change counts from lies on another cut of the crystal, so that change includes rearranging the film from one cut to the other.", "r²SCAN+rVV10": -0.214, "r²SCAN": -0.284, "PBEsol": -0.297, "LDA": -0.411, "one-shot HSE06": -0.293}, {"member": "n = 4", "note": "Some of its molecules are on no cation, and its levels depend on how those are turned, so they aren't compared.", "r²SCAN+rVV10": -0.929, "r²SCAN": -0.891, "PBEsol": -1.063, "LDA": -1.529, "one-shot HSE06": -0.777}], "agreement": {"margin": 0.02, "all methods": {"on_each_member's_sign": {"agree": 2, "disagree": 0}, "on_each_pair's_order": {"agree": 1, "disagree": 0}}, "r²SCAN against r²SCAN+rVV10": {"on_each_member's_sign": {"agree": 2, "disagree": 0}, "on_each_pair's_order": {"agree": 1, "disagree": 0}, "mean_difference": -0.016, "mean_absolute_difference_as_percent_of_the_mean_size": 9.4, "mean_absolute_difference_in_changes_between_members_as_percent_of_their_mean_size": 15.1}, "PBEsol against r²SCAN+rVV10": {"on_each_member's_sign": {"agree": 2, "disagree": 0}, "on_each_pair's_order": {"agree": 1, "disagree": 0}, "mean_difference": -0.108, "mean_absolute_difference_as_percent_of_the_mean_size": 19.0, "mean_absolute_difference_in_changes_between_members_as_percent_of_their_mean_size": 7.1}, "LDA against r²SCAN+rVV10": {"on_each_member's_sign": {"agree": 2, "disagree": 0}, "on_each_pair's_order": {"agree": 1, "disagree": 0}, "mean_difference": -0.398, "mean_absolute_difference_as_percent_of_the_mean_size": 69.7, "mean_absolute_difference_in_changes_between_members_as_percent_of_their_mean_size": 56.4}, "one-shot HSE06 against r²SCAN+rVV10": {"on_each_member's_sign": {"agree": 2, "disagree": 0}, "on_each_pair's_order": {"agree": 1, "disagree": 0}, "mean_difference": 0.0365, "mean_absolute_difference_as_percent_of_the_mean_size": 20.2, "mean_absolute_difference_in_changes_between_members_as_percent_of_their_mean_size": 32.3}}}, {"quantity": "the film's energy over the compound's usual crystal, against free H2O at 0 K, in meV per cation", "methods_and_checks": ["Single points, in VASP unless another code is named, on r²SCAN+rVV10 structures that the learned potential PET-MAD searched, at 0 K with static nuclei. One-shot HSE06 is HSE06's energy and levels on r²SCAN+rVV10's orbitals, without self-consistency. r²SCAN+rVV10's adsorption energies of water, with no vibrations, against 10 heats measured on oxides' powders: 39% off on average (our mark is 25%), and 10 are too large in size; the changes between them are 59% off (mark 50%), and 26 of 33 go the right way. This missed our marks. r²SCAN+rVV10's adsorption energies of water and ammonia, with no vibrations, against 6 from thermal desorption off single faces of TiO2 and MgO: 24% off on average (our mark is 25%), and 5 are too large in size; the changes between them are 40% off (mark 50%), and 6 of 6 go the right way. This met our marks. r²SCAN+rVV10's surface energies with water, against 7 measured on powders: 62% off on average (our mark is 25%), and 0 are too large in size; the changes between them are 92% off (mark 50%), and 13 of 17 go the right way. This missed our marks. A search with twice the effort, from another seed, found a lower form, by over 0.02 J/m², in 3 of 34 films with an ending or moved ions that keep their phase. The largest gain was 0.09 J/m², or 8% of their mean surface energy. The records give the forms so found, but a film with no such start may have missed as much."], "members": [{"member": "n = 2", "note": "It lies on another cut of the crystal than the one that breaks the fewest bonds, on which it ended higher or left its phase. Its cut leaves part of a rumpled layer on each face, so each of its layers here joins parts of two. Like films may lie on either cut, and a difference between them can be mainly due to that. The bare film that its change counts from lies on another cut of the crystal, so that change includes rearranging the film from one cut to the other.", "r²SCAN+rVV10": 36.9, "r²SCAN": 12.7, "PBEsol": 6.8, "LDA": -3.4, "one-shot HSE06": -3.7}, {"member": "n = 4", "note": "Some of its molecules are on no cation, and its levels depend on how those are turned, so they aren't compared.", "r²SCAN+rVV10": -96.1, "r²SCAN": -100.3, "PBEsol": -135.6, "LDA": -211.3, "one-shot HSE06": -93.7}], "agreement": {"margin": 3.0, "all methods": {"on_each_member's_sign": {"agree": 1, "disagree": 1}, "on_each_pair's_order": {"agree": 1, "disagree": 0}}, "r²SCAN against r²SCAN+rVV10": {"on_each_member's_sign": {"agree": 2, "disagree": 0}, "on_each_pair's_order": {"agree": 1, "disagree": 0}, "mean_difference": -14.2, "mean_absolute_difference_as_percent_of_the_mean_size": 21.4, "mean_absolute_difference_in_changes_between_members_as_percent_of_their_mean_size": 15.0}, "PBEsol against r²SCAN+rVV10": {"on_each_member's_sign": {"agree": 2, "disagree": 0}, "on_each_pair's_order": {"agree": 1, "disagree": 0}, "mean_difference": -34.8, "mean_absolute_difference_as_percent_of_the_mean_size": 52.3, "mean_absolute_difference_in_changes_between_members_as_percent_of_their_mean_size": 7.1}, "LDA against r²SCAN+rVV10": {"on_each_member's_sign": {"agree": 1, "disagree": 1}, "on_each_pair's_order": {"agree": 1, "disagree": 0}, "mean_difference": -77.8, "mean_absolute_difference_as_percent_of_the_mean_size": 116.9, "mean_absolute_difference_in_changes_between_members_as_percent_of_their_mean_size": 56.3}, "one-shot HSE06 against r²SCAN+rVV10": {"on_each_member's_sign": {"agree": 1, "disagree": 1}, "on_each_pair's_order": {"agree": 1, "disagree": 0}, "mean_difference": -19.1, "mean_absolute_difference_as_percent_of_the_mean_size": 32.3, "mean_absolute_difference_in_changes_between_members_as_percent_of_their_mean_size": 32.3}}}, {"quantity": "the energy of the change from the bare film, against free H2O at 0 K, in eV for each (H2O taken up)", "methods_and_checks": ["Single points, in VASP unless another code is named, on r²SCAN+rVV10 structures that the learned potential PET-MAD searched, at 0 K with static nuclei. One-shot HSE06 is HSE06's energy and levels on r²SCAN+rVV10's orbitals, without self-consistency. r²SCAN+rVV10's adsorption energies of water, with no vibrations, against 10 heats measured on oxides' powders: 39% off on average (our mark is 25%), and 10 are too large in size; the changes between them are 59% off (mark 50%), and 26 of 33 go the right way. This missed our marks. r²SCAN+rVV10's adsorption energies of water and ammonia, with no vibrations, against 6 from thermal desorption off single faces of TiO2 and MgO: 24% off on average (our mark is 25%), and 5 are too large in size; the changes between them are 40% off (mark 50%), and 6 of 6 go the right way. This met our marks. r²SCAN+rVV10's surface energies with water, against 7 measured on powders: 62% off on average (our mark is 25%), and 0 are too large in size; the changes between them are 92% off (mark 50%), and 13 of 17 go the right way. This missed our marks. A search with twice the effort, from another seed, found a lower form, by over 0.02 J/m², in 3 of 34 films with an ending or moved ions that keep their phase. The largest gain was 0.09 J/m², or 8% of their mean surface energy. The records give the forms so found, but a film with no such start may have missed as much."], "members": [{"member": "n = 2", "note": "It lies on another cut of the crystal than the one that breaks the fewest bonds, on which it ended higher or left its phase. Its cut leaves part of a rumpled layer on each face, so each of its layers here joins parts of two. Like films may lie on either cut, and a difference between them can be mainly due to that. The bare film that its change counts from lies on another cut of the crystal, so that change includes rearranging the film from one cut to the other.", "r²SCAN+rVV10": -1.268, "r²SCAN": -1.174, "PBEsol": -1.083, "LDA": -1.327, "one-shot HSE06": -1.074}, {"member": "n = 4", "note": "Some of its molecules are on no cation, and its levels depend on how those are turned, so they aren't compared.", "r²SCAN+rVV10": -1.033, "r²SCAN": -0.926, "PBEsol": -0.969, "LDA": -1.288, "one-shot HSE06": -0.807}], "agreement": {"margin": 0.03, "all methods": {"on_each_member's_sign": {"agree": 2, "disagree": 0}, "on_each_pair's_order": {"agree": 1, "disagree": 0}}, "r²SCAN against r²SCAN+rVV10": {"on_each_member's_sign": {"agree": 2, "disagree": 0}, "on_each_pair's_order": {"agree": 1, "disagree": 0}, "mean_difference": 0.1, "mean_absolute_difference_as_percent_of_the_mean_size": 8.7, "mean_absolute_difference_in_changes_between_members_as_percent_of_their_mean_size": 5.5}, "PBEsol against r²SCAN+rVV10": {"on_each_member's_sign": {"agree": 2, "disagree": 0}, "on_each_pair's_order": {"agree": 1, "disagree": 0}, "mean_difference": 0.124, "mean_absolute_difference_as_percent_of_the_mean_size": 10.8, "mean_absolute_difference_in_changes_between_members_as_percent_of_their_mean_size": 51.5}, "LDA against r²SCAN+rVV10": {"on_each_member's_sign": {"agree": 2, "disagree": 0}, "on_each_pair's_order": {"agree": 1, "disagree": 0}, "mean_difference": -0.157, "mean_absolute_difference_as_percent_of_the_mean_size": 13.6, "mean_absolute_difference_in_changes_between_members_as_percent_of_their_mean_size": 83.4}, "one-shot HSE06 against r²SCAN+rVV10": {"on_each_member's_sign": {"agree": 2, "disagree": 0}, "on_each_pair's_order": {"agree": 1, "disagree": 0}, "mean_difference": 0.21, "mean_absolute_difference_as_percent_of_the_mean_size": 18.3, "mean_absolute_difference_in_changes_between_members_as_percent_of_their_mean_size": 13.6}}}, {"quantity": "the mean surface stress, in N/m", "methods_and_checks": ["Single points, in VASP unless another code is named, on r²SCAN+rVV10 structures that the learned potential PET-MAD searched, at 0 K with static nuclei. One-shot HSE06 is HSE06's energy and levels on r²SCAN+rVV10's orbitals, without self-consistency. It hasn't been checked against measurements. A search with twice the effort, from another seed, found a lower form, by over 0.02 J/m², in 3 of 34 films with an ending or moved ions that keep their phase. The largest gain was 0.09 J/m², or 8% of their mean surface energy. The records give the forms so found, but a film with no such start may have missed as much."], "members": [{"member": "n = 2", "note": "It lies on another cut of the crystal than the one that breaks the fewest bonds, on which it ended higher or left its phase. Its cut leaves part of a rumpled layer on each face, so each of its layers here joins parts of two. Like films may lie on either cut, and a difference between them can be mainly due to that. The bare film that its change counts from lies on another cut of the crystal, so that change includes rearranging the film from one cut to the other.", "r²SCAN+rVV10": 1.58}, {"member": "n = 4", "note": "Some of its molecules are on no cation, and its levels depend on how those are turned, so they aren't compared.", "r²SCAN+rVV10": 0.71}]}]}